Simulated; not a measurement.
{"formula": "K2PbThS4", "space_group": "P2/m", "property": "refractive index and optical absorption", "method": {"name": "r²SCAN+rVV10 by independent particles, moved to HSE06's gap, without excitons, local fields, phonons or spin–orbit coupling", "program": "dft", "known_error": "In our tests on 54 crystals with direct gaps over 1.2 eV, it missed the refractive index measured below the gap by 3% on average, while Abbe numbers were about a quarter too high, and absorption near the edge was often only half the measured."}, "notes": ["If p, d or f levels of Pb form a band edge, spin–orbit coupling mixes them, which can brighten a weak or forbidden transition, though not one that parity forbids, and can shrink the spread between polarisations.", "The onsets share the error of HSE06's gap. In our tests on 150 semiconductors to which it gave 1 to 4 eV, HSE06 missed the measured gap by 0.3 eV on average, and was up to about 1 eV too narrow in ionic ones.", "Coordinates of k are in the reciprocal axes of the conventional cell.", "The remaining notes are on the crystal's structure and ground state.", "The gap in r²SCAN+rVV10 is typically 20 to 30% too narrow, by our tests."], "caution": "Some of these results are doubtful; see the notes after them.", "values": {"refractive_index_at_long_wavelengths": 2.34, "electronic_permittivity": 5.46, "refractive_index_at_589_nm": 2.48, "refractive_index_at_589_nm_by_polarisation": {"perpendicular to the ab plane": 2.32, "along b": 2.53, "along a": 2.59}, "birefringence_at_long_wavelengths": 0.21, "birefringence_at_589_nm": 0.27, "abbe_number": null, "onset_of_direct_absorption_at_1_per_μm_eV": 3.5, "onset_above_band_gap_eV": 1.0, "onset_of_direct_absorption_at_10_per_μm_eV": 3.72, "direct_absorption_at_589_nm_per_μm": 0, "efficiency_of_an_ideal_solar_cell_0.5_μm_thick_by_direct_absorption_percent": 1.6}, "structure": {"cell": {"a": 7.36, "b": 4.226, "c": 7.616, "beta": 108.26}, "sites": [["K", "1a", 0, 0, 0], ["K", "1e", 0.5, 0.5, 0], ["Pb", "1f", 0, 0.5, 0.5], ["Th", "1g", 0.5, 0, 0.5], ["S", "2m", 0.2592, 0, 0.714], ["S", "2n", 0.2786, 0.5, 0.2896]], "relaxed_in": "r²SCAN+rVV10", "starting_structure": "a calculated one from the Alexandria database"}, "ground_state": {"method": "r²SCAN+rVV10", "program": "dft", "energy_above_hull_meV_per_atom": 4, "magnetic_order": "none"}, "notes_on_the_results": {"notes": ["Every transition is moved up by 0.39 eV, which makes the least direct gap 2.79 eV, as in HSE06. The band gap in HSE06 is 2.50 eV, and without phonons nothing is absorbed between the two.", "The transition across r²SCAN+rVV10's least direct gap, at the zone-boundary point k = (0.5, 0, −0.5), is forbidden or nearly so: its Kane energy 2|p|²/m is under 0.01 eV. The first transition at that point whose mean Kane energy is 1 eV or more lies 1.30 eV higher.", "Direct absorption that is under 1 per μm, but can still matter in a thick piece, begins at the least direct gap of 2.79 eV.", "Some polarisation reaches 1 per μm at 3.48 eV, and at 3.64 eV all of them do, a spread of 0.16 eV. The first polarisation lies along b and the last at 9° from c, 90° apart.", "Up to 10 eV, the mean ε₂, smoothed by 0.1 eV, has peaks of 9.9 at 4.7 eV and 4.8 at 7.9 eV.", "The mean index rises by 0.1219 from 656 to 486 nm, for an Abbe number of 12.1, which doesn't count, since with phonons the crystal would absorb some of that light across its indirect gap.", "Sunlight (AM1.5G) offers 6.1 mA/cm² above the band gap of 2.50 eV, of which a film 500 nm thick on a mirror, with no reflection at its front, absorbs 0.8 by direct transitions. With only the radiative loss of a perfect absorber with that gap, a film's efficiency would be 1.6%."]}, "run_times": {"this_property": ["HSE06 single point with band energies (8 atoms, 48 k-points, bands at 4 k-points): 31 s on 16 vCPUs (Intel Xeon).", "r²SCAN+rVV10 single point with independent-particle optics (8 atoms, 80 k-points, 87 bands, k·p interpolation between the k-points): 69 s on 4 vCPUs (Intel Xeon).", "r²SCAN+rVV10 single point with independent-particle optics (8 atoms, 80 k-points, 1 k-point for the optics, 28 empty bands): 34 s on 4 vCPUs (Intel Xeon).", "Together these used 15 vCPU-minutes."]}}